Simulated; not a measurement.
{"formula": "Cu2HfSi", "space_group": "Cmcm", "property": "relaxed structure and formation energy", "method": {"name": "r²SCAN", "program": "dft", "known_error": "On alloys and other crystals with few anions or none in our tests, it missed measured formation enthalpies by 0.05 eV per atom and volumes by 1.5% on average. Its competing phases and elements may have used any of our builds. Put on one zero, their energies agreed within 0.13 meV per atom in nine of ten, but about one magnetic run in fifty ended in another state."}, "notes": ["A learned potential took the relaxation's first steps, and DFT finished it. No distortion of lower symmetry was looked for, except any that an order of spins or orbitals brings, so the crystal may be unstable against one.", "The values with spin–orbit coupling rest on a further run, with no atom moved. All the others leave it out.", "The hull is built from a list of measured and predicted phases of these elements, in the same method. Most of those were relaxed by a learned potential and then loosely by DFT, which in a few left the potential's cell as it was.", "In our tests the cohesive energies of 22 transition metals missed by 0.4 eV per atom on average, and a compound carries its elements' errors in proportion.", "The states at the Fermi level are averaged over about 0.1 eV.", "The formation energy is relative to fcc Cu, hcp Hf and diamond Si.", "Our list of phases has no other structure of this formula, so none was compared."], "structure": {"cell": {"a": 3.897, "b": 9.339, "c": 6.246}, "sites": [["Cu", "8f", 0, 0.1292, 0.0537], ["Hf", "4c", 0, 0.4186, 0.25], ["Si", "4c", 0, 0.7059, 0.25]], "relaxed_in": "r²SCAN", "before_relaxation": {"source": "a calculated one from the Alexandria database", "space_group": "Cmcm", "cell": {"a": 3.919, "b": 9.389, "c": 6.323}, "sites": [["Cu", "8f", 0, 0.1292, 0.0534], ["Hf", "4c", 0, 0.4196, 0.25], ["Si", "4c", 0, 0.7068, 0.25]]}}, "values": {"formation_energy_eV_per_atom": -0.404, "energy_above_hull_meV_per_atom": 76, "cohesive_energy_eV_per_atom": 5.11, "band_gap_eV": 0.0, "states_at_fermi_level_per_eV_per_atom": 0.3, "unenhanced_sommerfeld_coefficient_mJ_per_K2_per_mol_of_atoms": 0.71, "density_g_per_cm3": 9.75, "volume_Å3_per_atom": 14.2, "magnetic_order": "none", "formation_energy_with_spin_orbit_eV_per_atom": -0.402, "band_gap_with_spin_orbit_eV": 0.0, "states_at_fermi_level_with_spin_orbit_per_eV_per_atom": 0.31, "dimensions_of_bonding": 3, "is_polar": false, "nearest_neighbours_Å": {"Cu–Si": 2.41, "Hf–Si": 2.68}, "neighbours": {"Cu": "3 Si (2 at 2.41 and 1 at 2.44 Å), 2 Cu at 2.45 and 2.50 Å and 5 Hf (2 at 2.76, 1 at 2.97 and 2 at 3.03 Å)", "Hf": "3 Si (1 at 2.68 and 2 at 2.78 Å), 10 Cu (4 at 2.76, 2 at 2.97 and 4 at 3.03 Å) and 2 Hf at 3.47 Å [2 more Si at 3.33 Å]", "Si": "6 Cu (4 at 2.41 and 2 at 2.44 Å) and 3 Hf (1 at 2.68 and 2 at 2.78 Å)"}, "shortest_distances_of_other_pairs_Å": {"Si–Si": 3.77}, "lowest_mixture_of_other_formulas": [{"formula": "HfCuSi", "space_group": "Pnma", "share_of_atoms": 0.75, "formation_energy_eV_per_atom": -0.64, "structure_is_from": "the Materials Project"}, {"formula": "Cu", "share_of_atoms": 0.25}], "energy_above_that_mixture_meV_per_atom": 76}, "notes_on_the_results": {"notes": ["No lower state came from starting with parallel spins."]}, "run_times": {"relaxation_and_ground_state": ["The learned potential PET-MAD, first guess at the structure, which DFT may not use (8 atoms): 14 s on 4 vCPUs (Intel Xeon).", "r²SCAN single point, 5 runs (8 atoms): from 16 s (80 k-points, spin-polarised) to 35 s (800 k-points) on 4 vCPUs (Intel Xeon), summing to 1.9 min.", "r²SCAN relaxation, 2 runs (8 atoms): 8 s (320 k-points, 5 steps) and 15 s (800 k-points, 4 steps) on 16 vCPUs (Intel Xeon).", "r²SCAN single point with band energies (8 atoms, 480 k-points, bands at 330 k-points): 23 s on 16 vCPUs (Intel Xeon).", "r²SCAN single point with density of states (8 atoms, 162 k-points, 1,296-point k-mesh for the density of states): 34 s on 4 vCPUs (Intel Xeon).", "r²SCAN+SOC single point with density of states (8 atoms, 162 k-points, 1,296-point k-mesh for the density of states): 43 s on 16 vCPUs (Intel Xeon).", "Together these used 35 vCPU-minutes."]}}